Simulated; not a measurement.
{"series": "Responses to fields and strains: Hf0.5Zr0.5O2 with n La on cation sites and n P on cation sites, in a cell of 32 formula units, stress-free", "what_changes": "the number n", "about": "These values are gathered from the members' own records, and the series may have further members that aren't given here. A pair of members is compared in the methods that have both. The methods disagree on it if two put it in opposite orders, each by more than any stated margin, and it's otherwise too close to tell if one is within that margin. Signs are counted likewise. A percentage is null where the mean size is within the margin. Agreement between methods doesn't show that they're right.", "quantities": [{"quantity": "the polar phase's mean static permittivity", "methods_and_checks": ["DFT, for one domain at 0 K, from structures that the learned potential PET-MAD proposed. Each functional has its own relaxations. Against measurements, the static permittivity of stress-free cells in r²SCAN+rVV10 had errors of −31 to +145% (8 values) in HfO2 and its alloys and −11 to +27% (6 values) in ZrO2 and its alloys."], "members": [{"member": "n = 0 (Hf16Zr16O64)", "r²SCAN+rVV10": 22.9, "r²SCAN": 23.6, "PBEsol": 24.2, "LDA": 22.7, "HSE06": 22.7}, {"member": "n = 1 (Hf15Zr15LaPO64)", "r²SCAN+rVV10": 23.9, "r²SCAN": 24.8, "PBEsol": 25.4, "LDA": 23.8, "HSE06": 24.0}, {"member": "n = 2 (Hf14Zr14La2P2O64)", "note": "In every method the polar cell lies 29 to 32% of the way from the pure phase to the tetragonal phase, so its piezoelectric constants can be far from an undistorted one's. Of two searches for the stress-free polar phase, before any neutral vacancy was added, the less distorted cell was kept, which lay 28% of the way to another phase or variant. The other, at 31%, was 32 meV per formula unit lower in r²SCAN+rVV10. The polar phase's ions don't respond linearly to fields of ±1 MV/cm in r²SCAN+rVV10, so its linear values may hold only for much smaller ones.", "r²SCAN+rVV10": 38.5, "r²SCAN": 35.7, "PBEsol": 36.5, "LDA": 36.5, "HSE06": 36.4}, {"member": "n = 3 (Hf13Zr13La3P3O64)", "note": "No value in r²SCAN+rVV10. It distorted past our own limits for counting it as that phase, or changed its variant."}], "agreement": {"margin": 0.4, "all methods": {"on_each_member's_sign": {"agree": 3, "disagree": 0}, "on_each_pair's_order": {"agree": 3, "disagree": 0}}, "r²SCAN against r²SCAN+rVV10": {"on_each_member's_sign": {"agree": 3, "disagree": 0}, "on_each_pair's_order": {"agree": 3, "disagree": 0}, "mean_difference": -0.4, "mean_absolute_difference_as_percent_of_the_mean_size": 5.2, "mean_absolute_difference_in_changes_between_members_as_percent_of_their_mean_size": 23.7}, "PBEsol against r²SCAN+rVV10": {"on_each_member's_sign": {"agree": 3, "disagree": 0}, "on_each_pair's_order": {"agree": 3, "disagree": 0}, "mean_difference": 0.267, "mean_absolute_difference_as_percent_of_the_mean_size": 5.6, "mean_absolute_difference_in_changes_between_members_as_percent_of_their_mean_size": 22.4}, "LDA against r²SCAN+rVV10": {"on_each_member's_sign": {"agree": 3, "disagree": 0}, "on_each_pair's_order": {"agree": 3, "disagree": 0}, "mean_difference": -0.767, "mean_absolute_difference_as_percent_of_the_mean_size": 2.7, "mean_absolute_difference_in_changes_between_members_as_percent_of_their_mean_size": 12.2}, "HSE06 against r²SCAN+rVV10": {"on_each_member's_sign": {"agree": 3, "disagree": 0}, "on_each_pair's_order": {"agree": 3, "disagree": 0}, "mean_difference": -0.733, "mean_absolute_difference_as_percent_of_the_mean_size": 2.8, "mean_absolute_difference_in_changes_between_members_as_percent_of_their_mean_size": 14.1}}}, {"quantity": "the polar phase's e33, in C/m²", "methods_and_checks": ["DFT, for one domain at 0 K, from structures that the learned potential PET-MAD proposed. Each functional has its own relaxations. Signs are for an axis along the polarisation, as counted from the fluorite structure. This quantity wasn't checked against measurements in HfO2 or ZrO2."], "members": [{"member": "n = 0 (Hf16Zr16O64)", "r²SCAN+rVV10": -1.52, "r²SCAN": -1.37, "PBEsol": -1.44, "LDA": -1.61, "HSE06": -1.35}, {"member": "n = 1 (Hf15Zr15LaPO64)", "r²SCAN+rVV10": -1.35, "r²SCAN": -1.25, "PBEsol": -1.24, "LDA": -1.44, "HSE06": -1.23}, {"member": "n = 2 (Hf14Zr14La2P2O64)", "note": "In every method the polar cell lies 29 to 32% of the way from the pure phase to the tetragonal phase, so its piezoelectric constants can be far from an undistorted one's. Of two searches for the stress-free polar phase, before any neutral vacancy was added, the less distorted cell was kept, which lay 28% of the way to another phase or variant. The other, at 31%, was 32 meV per formula unit lower in r²SCAN+rVV10. The polar phase's ions don't respond linearly to fields of ±1 MV/cm in r²SCAN+rVV10, so its linear values may hold only for much smaller ones.", "r²SCAN+rVV10": -1.79, "r²SCAN": -0.34, "PBEsol": -1.51, "LDA": -2.12, "HSE06": 0.58}, {"member": "n = 3 (Hf13Zr13La3P3O64)", "note": "No value in r²SCAN+rVV10. It distorted past our own limits for counting it as that phase, or changed its variant."}], "agreement": {"margin": 0.015, "all methods": {"on_each_member's_sign": {"agree": 2, "disagree": 1}, "on_each_pair's_order": {"agree": 1, "disagree": 2}}, "r²SCAN against r²SCAN+rVV10": {"on_each_member's_sign": {"agree": 3, "disagree": 0}, "on_each_pair's_order": {"agree": 1, "disagree": 2}, "mean_difference": 0.567, "mean_absolute_difference_as_percent_of_the_mean_size": 36.5, "mean_absolute_difference_in_changes_between_members_as_percent_of_their_mean_size": 306.8}, "PBEsol against r²SCAN+rVV10": {"on_each_member's_sign": {"agree": 3, "disagree": 0}, "on_each_pair's_order": {"agree": 3, "disagree": 0}, "mean_difference": 0.157, "mean_absolute_difference_as_percent_of_the_mean_size": 10.1, "mean_absolute_difference_in_changes_between_members_as_percent_of_their_mean_size": 45.5}, "LDA against r²SCAN+rVV10": {"on_each_member's_sign": {"agree": 3, "disagree": 0}, "on_each_pair's_order": {"agree": 3, "disagree": 0}, "mean_difference": -0.17, "mean_absolute_difference_as_percent_of_the_mean_size": 10.9, "mean_absolute_difference_in_changes_between_members_as_percent_of_their_mean_size": 54.5}, "HSE06 against r²SCAN+rVV10": {"on_each_member's_sign": {"agree": 2, "disagree": 1}, "on_each_pair's_order": {"agree": 1, "disagree": 2}, "mean_difference": 0.887, "mean_absolute_difference_as_percent_of_the_mean_size": 57.1, "mean_absolute_difference_in_changes_between_members_as_percent_of_their_mean_size": 511.4}}}, {"quantity": "the polar phase's d33 with its plane clamped, in pm/V", "methods_and_checks": ["DFT, for one domain at 0 K, from structures that the learned potential PET-MAD proposed. Each functional has its own relaxations. Signs are for an axis along the polarisation, as counted from the fluorite structure. This quantity wasn't checked against measurements in HfO2 or ZrO2."], "members": [{"member": "n = 0 (Hf16Zr16O64)", "r²SCAN+rVV10": -3.88, "r²SCAN": -3.48, "PBEsol": -3.82, "LDA": -4.16, "HSE06": -3.32}, {"member": "n = 1 (Hf15Zr15LaPO64)", "r²SCAN+rVV10": -3.83, "r²SCAN": -3.56, "PBEsol": -3.64, "LDA": -4.06, "HSE06": -3.45}, {"member": "n = 2 (Hf14Zr14La2P2O64)", "note": "In every method the polar cell lies 29 to 32% of the way from the pure phase to the tetragonal phase, so its piezoelectric constants can be far from an undistorted one's. Of two searches for the stress-free polar phase, before any neutral vacancy was added, the less distorted cell was kept, which lay 28% of the way to another phase or variant. The other, at 31%, was 32 meV per formula unit lower in r²SCAN+rVV10. The polar phase's softest strain has a modulus of 19 GPa in r²SCAN+rVV10, 23 GPa in r²SCAN, 12 GPa in PBEsol, 30 GPa in LDA and 10 GPa in HSE06, so the constants d that involve it are uncertain. The polar phase's ions don't respond linearly to fields of ±1 MV/cm in r²SCAN+rVV10, so its linear values may hold only for much smaller ones.", "r²SCAN+rVV10": -5.73, "r²SCAN": -1.44, "PBEsol": -6.38, "LDA": -5.91, "HSE06": 1.28}, {"member": "n = 3 (Hf13Zr13La3P3O64)", "note": "No value in r²SCAN+rVV10. It distorted past our own limits for counting it as that phase, or changed its variant."}], "agreement": {"margin": 0.05, "all methods": {"on_each_member's_sign": {"agree": 2, "disagree": 1}, "on_each_pair's_order": {"agree": 0, "disagree": 3}}, "r²SCAN against r²SCAN+rVV10": {"on_each_member's_sign": {"agree": 3, "disagree": 0}, "on_each_pair's_order": {"agree": 0, "disagree": 2, "too_close_to_tell": 1}, "mean_difference": 1.65, "mean_absolute_difference_as_percent_of_the_mean_size": 36.9, "mean_absolute_difference_in_changes_between_members_as_percent_of_their_mean_size": 211.6}, "PBEsol against r²SCAN+rVV10": {"on_each_member's_sign": {"agree": 3, "disagree": 0}, "on_each_pair's_order": {"agree": 2, "disagree": 0, "too_close_to_tell": 1}, "mean_difference": -0.133, "mean_absolute_difference_as_percent_of_the_mean_size": 6.7, "mean_absolute_difference_in_changes_between_members_as_percent_of_their_mean_size": 44.2}, "LDA against r²SCAN+rVV10": {"on_each_member's_sign": {"agree": 3, "disagree": 0}, "on_each_pair's_order": {"agree": 2, "disagree": 0, "too_close_to_tell": 1}, "mean_difference": -0.23, "mean_absolute_difference_as_percent_of_the_mean_size": 5.1, "mean_absolute_difference_in_changes_between_members_as_percent_of_their_mean_size": 5.3}, "HSE06 against r²SCAN+rVV10": {"on_each_member's_sign": {"agree": 2, "disagree": 1}, "on_each_pair's_order": {"agree": 0, "disagree": 2, "too_close_to_tell": 1}, "mean_difference": 2.65, "mean_absolute_difference_as_percent_of_the_mean_size": 59.2, "mean_absolute_difference_in_changes_between_members_as_percent_of_their_mean_size": 348.9}}}, {"quantity": "the tetragonal phase's mean static permittivity", "methods_and_checks": ["DFT, for one domain at 0 K, from structures that the learned potential PET-MAD proposed. Each functional has its own relaxations. Against measurements, the static permittivity of stress-free cells in r²SCAN+rVV10 had errors of −31 to +145% (8 values) in HfO2 and its alloys and −11 to +27% (6 values) in ZrO2 and its alloys."], "members": [{"member": "n = 0 (Hf16Zr16O64)", "r²SCAN+rVV10": 60.2, "r²SCAN": 77.3, "PBEsol": 63.4, "LDA": 46.2, "HSE06": 62.9}, {"member": "n = 1 (Hf15Zr15LaPO64)", "note": "In r²SCAN+rVV10, r²SCAN, PBEsol and HSE06 the tetragonal cell has distorted with the cell's own period, and only 60 to 77% of the Hf and Zr that could have eight bonds keep them. That can halve its permittivity. The other methods are in a less distorted form. The tetragonal phase's ions don't respond linearly to fields of ±1 MV/cm in r²SCAN+rVV10, so its linear values may hold only for much smaller ones.", "r²SCAN+rVV10": 42.5, "r²SCAN": 43.1, "PBEsol": 42.2, "LDA": 40.3, "HSE06": 37.6}, {"member": "n = 2 (Hf14Zr14La2P2O64)", "note": "In every method the tetragonal cell has distorted with the cell's own period, and only 50 to 61% of the Hf and Zr that could have eight bonds keep them. That can halve its permittivity. In r²SCAN+rVV10 the tetragonal cell would deform if it were wholly free, so its permittivity is only that of a held cell. The other methods weren't tested for that.", "PBEsol": 47.9, "LDA": 41.1, "HSE06": 49.8}, {"member": "n = 3 (Hf13Zr13La3P3O64)", "note": "In every method the tetragonal cell has distorted with the cell's own period, and only 35 to 58% of the Hf and Zr that could have eight bonds keep them. That can halve its permittivity.", "r²SCAN+rVV10": 32.5, "r²SCAN": 32.6, "PBEsol": 36.4, "LDA": 32.2}]}, {"quantity": "the monoclinic phase's mean static permittivity", "methods_and_checks": ["DFT, for one domain at 0 K, from structures that the learned potential PET-MAD proposed. Each functional has its own relaxations. Against measurements, the static permittivity of stress-free cells in r²SCAN+rVV10 had errors of −31 to +145% (8 values) in HfO2 and its alloys and −11 to +27% (6 values) in ZrO2 and its alloys."], "members": [{"member": "n = 0 (Hf16Zr16O64)", "r²SCAN+rVV10": 18.5, "r²SCAN": 18.8, "PBEsol": 19.4, "LDA": 18.5, "HSE06": 18.1}, {"member": "n = 1 (Hf15Zr15LaPO64)", "r²SCAN+rVV10": 19.3, "r²SCAN": 19.9, "PBEsol": 20.2, "LDA": 19.0, "HSE06": 19.2}, {"member": "n = 2 (Hf14Zr14La2P2O64)", "r²SCAN+rVV10": 19.5, "r²SCAN": 22.1, "PBEsol": 20.6, "LDA": 18.8, "HSE06": 18.7}, {"member": "n = 3 (Hf13Zr13La3P3O64)", "r²SCAN+rVV10": 21.7, "r²SCAN": 22.6, "PBEsol": 22.7, "LDA": 20.7, "HSE06": 22.5}], "agreement": {"margin": 0.2, "all methods": {"on_each_member's_sign": {"agree": 4, "disagree": 0}, "on_each_pair's_order": {"agree": 5, "disagree": 1}}, "r²SCAN against r²SCAN+rVV10": {"on_each_member's_sign": {"agree": 4, "disagree": 0}, "on_each_pair's_order": {"agree": 5, "disagree": 0, "too_close_to_tell": 1}, "mean_difference": 1.1, "mean_absolute_difference_as_percent_of_the_mean_size": 5.6, "mean_absolute_difference_in_changes_between_members_as_percent_of_their_mean_size": 73.5}, "PBEsol against r²SCAN+rVV10": {"on_each_member's_sign": {"agree": 4, "disagree": 0}, "on_each_pair's_order": {"agree": 5, "disagree": 0, "too_close_to_tell": 1}, "mean_difference": 0.975, "mean_absolute_difference_as_percent_of_the_mean_size": 4.9, "mean_absolute_difference_in_changes_between_members_as_percent_of_their_mean_size": 7.1}, "LDA against r²SCAN+rVV10": {"on_each_member's_sign": {"agree": 4, "disagree": 0}, "on_each_pair's_order": {"agree": 5, "disagree": 0, "too_close_to_tell": 1}, "mean_difference": -0.5, "mean_absolute_difference_as_percent_of_the_mean_size": 2.5, "mean_absolute_difference_in_changes_between_members_as_percent_of_their_mean_size": 34.7}, "HSE06 against r²SCAN+rVV10": {"on_each_member's_sign": {"agree": 4, "disagree": 0}, "on_each_pair's_order": {"agree": 5, "disagree": 0, "too_close_to_tell": 1}, "mean_difference": -0.125, "mean_absolute_difference_as_percent_of_the_mean_size": 2.7, "mean_absolute_difference_in_changes_between_members_as_percent_of_their_mean_size": 52.0}}}]}